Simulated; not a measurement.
{"material": "amorphous P₀.₈Sc₀.₂O₂.₃ on InP", "family": "amorphous insulators on silicon, germanium and other cubic channels", "design": {"channel": "InP", "host": "P", "guest": "Sc", "share": 0.2, "nitrogen": 0}, "what": "one cell of amorphous P₀.₈Sc₀.₂O₂.₃", "formula": "Sc7O78P27", "method": "Quenched from the melt with the learned potential PET-MAD, which also gave the vibrations, and relaxed with its cell in r²SCAN (our DFT code). The gap with vibrations is from one snapshot, so its difference from the gap at rest is noisy. A gap is at Γ. It passes over one filled level for every 20 anions, and up to as many empty ones that are spread over fewer than ten atoms. The optical permittivity is from r²SCAN in VASP.", "check_against_measurements": {"summary": "This method failed its check, against internal photoemission from one group on 12 channels and photoemission from seven groups on silicon. Between channels, a change in the insulator's conduction edge over the channel's valence edge was 0.68 eV off (root mean square), where 0.5 was allowed and predicting no change gives 0.70. A change of insulator was 0.69 eV off for electrons, against 0.64, and 0.87 for holes, against 0.92. Without silica, both were about twice as far off as predicting no change. Against internal photoemission, the conduction edges of insulators other than silica lay 0.5 eV too low on silicon, on average, and 0.5 eV too high on germanium. Barriers for holes were 0.7 eV too high on average, and Al₂O₃'s and HfO₂'s on silicon 0.9 to 2.3 eV too high. Nine of the alloy channels weren't compared, SiGe among them. The channel's gap, which the barrier for electrons subtracts, is unchecked, as are the density, the permittivity and the bonds.", "properties": {}}, "caveats": ["By our own rule, a cell is partly crystallised if its cations' strongest Bragg peak is over half a perfect crystal's. Glassy ones have 0.15 to 0.4 of it, and some lie between.", "The hybrid's gaps of these glasses can miss those of real films by about 2 eV either way. Silica's is 9.9 eV against a measured 8.9 (Afanas'ev and Stesmans, 2000)."], "quench_ps": 13.8, "partly_crystallised": false, "density_g_cm3": 2.234, "optical_permittivity_zz": 2.287, "gap_ev": {"r2scan": 4.971, "hse06": 6.479, "dielectric_dependent_pbe0": 9.316, "dielectric_dependent_pbe0_with_vibrations": 8.855}, "cations": {"P": {"anions_around": 4.037, "median_bond_angstrom": 1.559}, "Sc": {"anions_around": 5.714, "median_bond_angstrom": 2.121}}, "largest_force_left_ev_angstrom": 0.057, "structure_from_learned_potential": {"lattice_angstrom": [[12.661, 0.0, 0.0], [0.0, 12.661, 0.0], [0.0, 0.0, 12.661]], "sites_fractional": [["O", 0.2421, 0.7111, 0.5244], ["O", 0.069, 0.1181, 0.1276], ["O", 0.8385, 0.7782, 0.5963], ["P", 0.9932, 0.5243, 0.7746], ["P", 0.6691, 0.4051, 0.7563], ["O", 0.9453, 0.7012, 0.4519], ["O", 0.5355, 0.7176, 0.188], ["P", 0.881, 0.6579, 0.1234], ["P", 0.5456, 0.6197, 0.2659], ["O", 0.4483, 0.2489, 0.7561], ["P", 0.848, 0.7673, 0.4708], ["O", 0.9367, 0.7748, 0.098], ["O", 0.8579, 0.463, 0.5131], ["P", 0.8349, 0.4787, 0.6279], ["P", 0.491, 0.0124, 0.8271], ["P", 0.4846, 0.1728, 0.2169], ["O", 0.7379, 0.4388, 0.1021], ["O", 0.5715, 0.1924, 0.2988], ["P", 0.4736, 0.8082, 0.9004], ["O", 0.229, 0.5482, 0.6564], ["O", 0.4896, 0.0705, 0.16], ["O", 0.5744, 0.1072, 0.8334], ["Sc", 0.8046, 0.5255, 0.9776], ["P", 0.0256, 0.1355, 0.8588], ["O", 0.1938, 0.6517, 0.3373], ["O", 0.8656, 0.8849, 0.7466], ["O", 0.7638, 0.6635, 0.4454], ["P", 0.237, 0.7484, 0.4022], ["O", 0.1892, 0.8474, 0.3722], ["O", 0.2129, 0.6647, 0.82], ["O", 0.497, 0.752, 0.8005], ["O", 0.3531, 0.1741, 0.0354], ["O", 0.697, 0.9202, 0.6316], ["O", 0.218, 0.5497, 0.0065], ["O", 0.1456, 0.3553, 0.5423], ["O", 1.0, 0.2775, 0.2261], ["P", 0.7137, 0.4552, 0.2172], ["O", 0.3723, 0.3735, 0.0136], ["O", 0.2434, 0.4756, 0.4084], ["O", 0.4905, 0.2685, 0.1373], ["O", 0.1136, 0.7762, 0.0067], ["P", 0.7693, 0.8391, 0.6804], ["O", 0.5192, 0.256, 0.9479], ["O", 0.5379, 0.9201, 0.9037], ["O", 0.6215, 0.5337, 0.4849], ["O", 0.3577, 0.6927, 0.0994], ["O", 0.9176, 0.542, 0.8624], ["P", 0.158, 0.5309, 0.3368], ["O", 0.1654, 0.4992, 0.2242], ["O", 0.9393, 0.568, 0.0695], ["O", 0.0507, 0.5201, 0.3838], ["O", 0.4534, 0.5534, 0.2802], ["O", 0.3501, 0.3895, 0.5482], ["O", 0.4148, 0.7919, 0.592], ["O", 0.9467, 0.4503, 0.6884], ["P", 0.4228, 0.2693, 0.028], ["P", 0.4529, 0.7615, 0.1067], ["O", 0.9552, 0.8481, 0.9127], ["P", 0.6434, 0.6488, 0.4706], ["O", 0.8156, 0.8602, 0.4127], ["O", 0.6102, 0.7265, 0.551], ["Sc", 0.3767, 0.0089, 0.0455], ["O", 0.6327, 0.3702, 0.2575], ["O", 0.6446, 0.2851, 0.7991], ["O", 0.4867, 0.9684, 0.7185], ["O", 0.5871, 0.6851, 0.3632], ["O", 0.0874, 0.1724, 0.7695], ["O", 0.5297, 0.3439, 0.4263], ["O", 0.7186, 0.2659, 0.4124], ["O", 0.3592, 0.8288, 0.9272], ["P", 0.6204, 0.2977, 0.3638], ["P", 0.0112, 0.8304, 0.0204], ["P", 0.3711, 0.7057, 0.5253], ["Sc", 0.245, 0.6891, 0.9744], ["O", 0.2749, 0.2782, 0.4093], ["O", 0.1064, 0.4846, 0.8087], ["P", 0.2859, 0.2623, 0.2903], ["Sc", 0.494, 0.4517, 0.5486], ["O", 0.3651, 0.7396, 0.3998], ["P", 0.0908, 0.2379, 0.1693], ["O", 0.0427, 0.6259, 0.7196], ["P", 0.8846, 0.9421, 0.8552], ["O", 0.7631, 0.3817, 0.6763], ["O", 0.7005, 0.7689, 0.7467], ["O", 0.703, 0.4647, 0.8531], ["P", 0.1667, 0.5849, 0.7453], ["O", 0.8787, 0.656, 0.2412], ["O", 0.9696, 0.0219, 0.8208], ["P", 0.1157, 0.0341, 0.0529], ["O", 0.3149, 0.3548, 0.2261], ["O", 0.3769, 0.1755, 0.2806], ["O", 0.6463, 0.5632, 0.2204], ["O", 0.1174, 0.0681, 0.9383], ["O", 0.1446, 0.2992, 0.0825], ["O", 0.7936, 0.9726, 0.9175], ["O", 0.1866, 0.2016, 0.252], ["Sc", 0.2362, 0.4327, 0.0952], ["O", 0.5231, 0.7493, 0.9998], ["O", 0.7765, 0.6618, 0.0602], ["O", 0.2229, 0.9945, 0.0852], ["P", 0.2458, 0.3771, 0.4925], ["Sc", 0.8982, 0.5587, 0.3838], ["P", 0.5371, 0.2288, 0.8252], ["O", 0.3935, 0.0452, 0.8862], ["O", 0.5741, 0.4405, 0.6938], ["O", 0.9552, 0.1918, 0.9313], ["O", 0.8026, 0.4639, 0.2927], ["O", 0.4183, 0.5983, 0.536], ["O", 0.791, 0.5784, 0.6667], ["O", 0.0293, 0.9434, 0.0702], ["O", 0.4349, 0.8769, 0.1256], ["Sc", 0.5598, 0.8258, 0.667]]}, "structure_after_r2scan": {"lattice_angstrom": [[12.821, 0.13, -0.11], [0.13, 11.454, 0.547], [-0.11, 0.547, 12.172]], "sites_fractional": [["O", 0.2601, 0.7744, 0.5229], ["O", 0.0467, 0.1154, 0.1718], ["O", 0.8569, 0.8352, 0.5697], ["P", 0.0123, 0.4617, 0.7715], ["P", 0.6784, 0.3967, 0.7584], ["O", 0.9529, 0.7341, 0.4292], ["O", 0.4628, 0.657, 0.2068], ["P", 0.8929, 0.6333, 0.1001], ["P", 0.5395, 0.5817, 0.2857], ["O", 0.4498, 0.2431, 0.7776], ["P", 0.8566, 0.8083, 0.4417], ["O", 0.9405, 0.7523, 0.0232], ["O", 0.8583, 0.4597, 0.4997], ["P", 0.8426, 0.4701, 0.62], ["P", 0.4894, 0.9916, 0.8548], ["P", 0.4802, 0.1437, 0.2413], ["O", 0.7386, 0.389, 0.117], ["O", 0.5554, 0.1487, 0.3384], ["P", 0.4886, 0.7547, 0.8904], ["O", 0.1742, 0.572, 0.5732], ["O", 0.4835, 0.0379, 0.1786], ["O", 0.5653, 0.0899, 0.8918], ["Sc", 0.8376, 0.4519, 0.9848], ["P", 0.9702, 0.2156, 0.8997], ["O", 0.1992, 0.6804, 0.3526], ["O", 0.864, 0.9703, 0.7135], ["O", 0.7755, 0.6911, 0.4335], ["P", 0.2572, 0.788, 0.3905], ["O", 0.2245, 0.8971, 0.3284], ["O", 0.2103, 0.6607, 0.7521], ["O", 0.5501, 0.7157, 0.7983], ["O", 0.364, 0.1863, 0.0344], ["O", 0.6933, 0.9655, 0.598], ["O", 0.1758, 0.5361, 0.9615], ["O", 0.1631, 0.3253, 0.5558], ["O", 0.9959, 0.2965, 0.2656], ["P", 0.7092, 0.4265, 0.2262], ["O", 0.3861, 0.406, 0.0312], ["O", 0.2467, 0.4693, 0.4044], ["O", 0.4942, 0.2601, 0.1628], ["O", 0.1246, 0.8051, 0.964], ["P", 0.7817, 0.892, 0.6517], ["O", 0.5325, 0.2817, 0.9649], ["O", 0.5369, 0.877, 0.9227], ["O", 0.6415, 0.5439, 0.5026], ["O", 0.3211, 0.6351, 0.0687], ["O", 0.9504, 0.4835, 0.8707], ["P", 0.1634, 0.5503, 0.3382], ["O", 0.1748, 0.5392, 0.2179], ["O", 0.9574, 0.5251, 0.0824], ["O", 0.0561, 0.531, 0.3788], ["O", 0.4814, 0.5077, 0.3673], ["O", 0.3574, 0.3939, 0.5662], ["O", 0.4346, 0.8365, 0.5863], ["O", 0.9478, 0.411, 0.6761], ["P", 0.4348, 0.2875, 0.0435], ["P", 0.4137, 0.7054, 0.0934], ["O", 0.9733, 0.9164, 0.8779], ["P", 0.6583, 0.667, 0.4588], ["O", 0.8181, 0.9066, 0.3679], ["O", 0.6153, 0.7632, 0.5187], ["Sc", 0.3577, 0.0082, 0.067], ["O", 0.6548, 0.3241, 0.2946], ["O", 0.6501, 0.2625, 0.8069], ["O", 0.5001, 0.9764, 0.7359], ["O", 0.607, 0.6782, 0.3343], ["O", 0.0341, 0.2944, 0.8265], ["O", 0.559, 0.306, 0.4748], ["O", 0.7237, 0.1765, 0.4499], ["O", 0.3728, 0.7656, 0.8735], ["P", 0.6328, 0.2419, 0.4056], ["P", 0.0168, 0.8445, 0.9856], ["P", 0.3848, 0.7411, 0.531], ["Sc", 0.2289, 0.6799, 0.9118], ["O", 0.3048, 0.2619, 0.431], ["O", 0.1355, 0.4502, 0.7577], ["P", 0.2869, 0.2487, 0.3088], ["Sc", 0.5027, 0.4548, 0.547], ["O", 0.3821, 0.7591, 0.3949], ["P", 0.0813, 0.2464, 0.2083], ["O", 0.0246, 0.5998, 0.7124], ["P", 0.8716, 0.9967, 0.8378], ["O", 0.7616, 0.3686, 0.6697], ["O", 0.7348, 0.8017, 0.7317], ["O", 0.7239, 0.4481, 0.8563], ["P", 0.1457, 0.5803, 0.6874], ["O", 0.8981, 0.6723, 0.2141], ["O", 0.9175, 0.124, 0.8242], ["P", 0.0863, 0.0528, 0.0742], ["O", 0.3093, 0.3504, 0.2312], ["O", 0.3648, 0.1434, 0.2876], ["O", 0.6081, 0.5177, 0.2044], ["O", 0.0556, 0.126, 0.9649], ["O", 0.1332, 0.3061, 0.1091], ["O", 0.7824, 0.9795, 0.908], ["O", 0.1768, 0.1967, 0.2936], ["Sc", 0.2308, 0.4552, 0.0906], ["O", 0.5058, 0.6827, 0.0095], ["O", 0.7901, 0.6186, 0.0405], ["O", 0.1995, 0.0224, 0.0771], ["P", 0.2587, 0.3671, 0.5064], ["Sc", 0.9046, 0.5743, 0.3704], ["P", 0.5407, 0.2243, 0.8498], ["O", 0.3844, 0.0115, 0.9044], ["O", 0.58, 0.4466, 0.7028], ["O", 0.8944, 0.2645, 0.975], ["O", 0.7861, 0.4858, 0.292], ["O", 0.421, 0.6192, 0.566], ["O", 0.81, 0.5816, 0.6594], ["O", 0.0188, 0.9382, 0.0759], ["O", 0.3914, 0.8334, 0.0994], ["Sc", 0.5815, 0.8432, 0.6604]]}, "run_times": ["r²SCAN and HSE06 on the channel's crystal in our DFT code (8 atoms): 28 s on 16 vCPUs (AMD EPYC).", "melt, quench and vibrations of the glass with PET-MAD, 6 runs (112 atoms): 2,142 to 3,061 s each on 4 vCPUs (AMD EPYC).", "r²SCAN relaxation of the glass in our DFT code, 5 runs (112 atoms): 196 to 743 s each on 16 vCPUs (AMD EPYC, Intel Xeon).", "levels of the glass in our DFT code, once with HSE06 and twice with dielectric-dependent PBE0, 5 runs (112 atoms): 290 to 446 s each on 16 vCPUs (AMD EPYC, Intel Xeon).", "r²SCAN relaxation of the glass in our DFT code, with no result: 1,686 s on 16 vCPUs (Intel Xeon).", "melt and quench of the insulator on the channel with PET-MAD, 10 runs (252 atoms): 598 to 1,652 s each on 16 vCPUs (AMD EPYC, Intel Xeon).", "r²SCAN relaxation of the stack in our DFT code, 10 runs (252 atoms): 284 to 575 s each on 16 vCPUs (AMD EPYC, Intel Xeon)."]}